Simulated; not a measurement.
{"formula": "TaTe2", "space_group": "R3m", "property": "orbital make-up of the electronic states", "method": {"name": "r²SCAN+rVV10, with Löwdin's projections of the states", "program": "our DFT code", "known_error": "In our tests on 61 crystals, our DFT code and VASP agreed within 0.05 eV on a centre and 1 point on a share nine times in ten, but another choice of orbitals often changes a share by 10 to 60% of itself, and typically moves a centre by 0.1 eV, or by 0.3 for an early metal's d and 0.7 for a metal's p."}, "notes": ["Our DFT code projects the states on free atoms' orbitals, made orthogonal by Löwdin's method, and our own script averages over energy, so counts and shares are approximate.", "A shell's centre is the mean energy of the middle 80% of its filled states, over all its element's atoms, and its marks are the means around their 10% and 90% points. Its count includes its share of the bonds, so a formally empty shell has one too.", "Energies are from the valence-band top, and states are counted down to −17 eV. A shell may have gaps between its marks, so its centre is a mean and needn't be a level. Weight in a distant band can pull a mark far out, and the centre too.", "The shares of the highest filled and the lowest empty state are means over any states that are degenerate with them. Those within 0.3 eV can differ, since a flatter band nearby can outweigh that state.", "The rest of the states lies in shells that aren't named, such as most elements' outer s, or in no orbital, as between the atoms. Most metals' empty p shells aren't projected on, so their neighbours' counts and shares take in part of that weight.", "These states are calculated without spin–orbit coupling, which would split Ta 5d and Te 5p, and could mix or swap the make-up of the band edges.", "The remaining notes are on the crystal's structure and ground state.", "r²SCAN+rVV10 can choose the wrong magnetic order, or give one to a crystal that really has none."], "caution": "The crystal's structure or ground state is in some doubt; see the notes after the results.", "values": {"filled_shells": {"Ta 5d": {"electrons_per_atom": 4.0, "centre_eV": -2.31, "lower_mark_eV": null, "upper_mark_eV": -0.3}, "Te 5s": {"electrons_per_atom": 1.8, "centre_eV": -11.12, "lower_mark_eV": -12.2, "upper_mark_eV": -7.1}, "Te 5p": {"electrons_per_atom": 4.2, "centre_eV": -2.77, "lower_mark_eV": -4.9, "upper_mark_eV": -0.9}}, "shares_within_0.3_eV_of_the_valence_band_top_percent": {"Ta 5d": 64, "Te 5p": 30, "Te 5s": 2, "the rest": 4}, "shares_within_0.3_eV_of_the_conduction_band_bottom_percent": {"Ta 5d": 76, "Te 5p": 18, "Te 5s": 1, "the rest": 5}, "shares_of_the_highest_filled_state_percent": {"Te 5p": 93, "Ta 5d": 4, "Te 5s": 1, "the rest": 2}, "shares_of_the_lowest_empty_state_percent": {"Ta 5d": 79, "Te 5p": 13, "Te 5s": 1, "the rest": 6}}, "structure": {"cell": {"a": 3.687, "c": 21.076}, "sites": [["Ta", "3a", 0, 0, 0], ["Te", "3a", 0, 0, 0.2473], ["Te", "3a", 0, 0, 0.4197]], "relaxed_in": "r²SCAN+rVV10", "starting_structure": "a calculated one from the Alexandria database"}, "ground_state": {"method": "r²SCAN+rVV10", "program": "our DFT code", "energy_above_hull_meV_per_atom": 21, "magnetic_order": "antiferromagnetic"}, "notes_on_the_results": {"notes": ["Part of Ta 5d lies far down, among the s bands, which pull its lower mark down to −7.0 eV, so that isn't given as a value.", "The remaining notes are on the crystal's structure and ground state.", "The crystal lies 21 meV per atom above another structure of this formula, one from the Materials Project in space group C2/m.", "In its magnetic order, a distortion strains the crystal by up to 0.3% and shifts atoms by up to 0.01 Å, which is averaged out in the structure that is given.", "Calculated moments can open a gap as narrow as this crystal's in one that is really a metal, as r²SCAN's do in TaSe₂, though a real gap may also be wider.", "The moments vanish in a run with spin–orbit coupling, so the magnetic order that is given may exist only without it."]}, "run_times": {"this_property": ["Our DFT code, r²SCAN+rVV10 single point with density of states (12 atoms, 300 k-points, 1,280-point k-mesh for the density of states, spin-polarised): 4.1 min on 16 vCPUs (AMD EPYC)."]}}